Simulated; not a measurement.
{"formula": "PtAg3", "space_group": "Pm-3m", "property": "lattice thermal conductivity", "of": {"temperature_K": 300}, "method": {"name": "the phonons' Boltzmann equation with three-phonon, four-phonon and isotope scattering but none by electrons, and wave-like tunnelling between branches, on forces from r²SCAN", "program": "The DFT code, phono3py 4.13 and FourPhonon 1.3, with our own scripts for the force constants", "known_error": "In our test on six metals, against the lattice's part in published calculations that have the electrons' scattering, three came within 15% and three were about 2 to 4 times too high, and four carbides and nitrides that we checked for their high values were 4 to 9 times too high."}, "notes": ["The conductivity is a mean over directions, for the perfect lattice as it is at 0 K, whether or not that survives to this temperature.", "The force constants were fitted to the forces in 72 randomly displaced supercells, without the long-range forces of Born charges, which need a gap.", "In r²SCAN the crystal has no gap, or one of under 0.1 eV. Heat that electrons carry, which is most of a good metal's, is left out, and so is their scattering of phonons. In our test, InAs, InSb and black phosphorus, whose calculated gaps are under 0.1 eV, came within 13% of their measured conductivities. Cu, TiC and θ-TaN came within 15% of the lattice's part in published calculations that have that scattering, but W was 4 times as high. Al was about 2 to 3.5 times as high as published even without it. TiN, HfN, TaC and NbC, which were checked for their high values, were 4 to 9 times as high as published lattice parts.", "The strongest bonds set the cubic forces' share, which says little of a loosely held atom.", "The carriers' medians are weighted by the heat that each mode carries, and that of the free path needn't be the product of the other two. These medians follow whichever modes still carry the heat, so more scattering can raise them.", "Branches are counted from the lowest at each wavevector.", "The phonons' mesh has 3,375 wavevectors, and a listed mode's share of the heat is that of all its equivalent wavevectors together. The modes nearest Γ also stand for the longer waves that the mesh misses, so their shares, and those of the lowest frequencies, depend on the mesh.", "Tunnelling between branches is in the conductivity, and is left out of the shares of the heat and of the medians. Tunnelling isn't calculated again for any figure in grains, with one isotope or without four-phonon scattering.", "The grains' walls are taken to scatter every phonon.", "The heat capacity and the diffusivity too are the vibrations' alone.", "The supercells' electrons are smeared by 0.2 eV, which weakens any anomaly that comes from the Fermi surface.", "Wavevectors q are in the reciprocal axes of the conventional cell.", "The values leave out spin–orbit coupling."], "caution": "The crystal's structure or ground state is in some doubt; see the notes after the results.", "structure": {"cell": {"a": 4.051}, "sites": [["Pt", "1a", 0, 0, 0], ["Ag", "3c", 0, 0.5, 0.5]], "relaxed_in": "r²SCAN", "starting_structure": "a calculated one from the Materials Project"}, "values": {"conductivity_W_per_m_K": 3.5, "isotopically_pure_conductivity_W_per_m_K": 3.5, "conductivity_in_100_nm_grains_W_per_m_K": 3.0, "lattice_thermal_diffusivity_mm2_per_s": 1.4, "isochoric_heat_capacity_MJ_per_m3_K": 2.42, "heat_carriers": {"median_free_path_nm": 5.6, "median_speed_km_per_s": 1.8, "median_lifetime_ps": 3.3, "percent_of_heat_capacity_that_carries_half_the_heat": 6.2}, "frequency_below_which_heat_is_carried_cm-1": {"50%": 66, "90%": 128}, "percent_of_heat_by_frequency_cm-1": {"0 to 20": 10, "20 to 40": 16, "40 to 60": 17, "60 to 80": 15, "80 to 100": 14, "100 to 120": 12, "120 to 140": 9, "140 to 160": 4, "over 160": 2}, "percent_of_heat_by_branch": {"1": 19, "2": 16, "3": 30, "4": 3, "5": 3, "6": 5, "7 to 12": 24}, "modes_that_carry_the_most_heat": [{"branch": 3, "at": "q = (1/15, 0, 0)", "equivalent_wavevectors": 6, "frequency_cm-1": 19, "speed_km_per_s": 3.5, "lifetime_ps": 70, "percent_of_heat": 5.4}, {"branch": 3, "at": "q = (1/15, 1/15, 0)", "equivalent_wavevectors": 12, "frequency_cm-1": 30, "speed_km_per_s": 3.8, "lifetime_ps": 26, "percent_of_heat": 4.0}, {"branch": 3, "at": "q = (2/15, 1/15, 0)", "equivalent_wavevectors": 24, "frequency_cm-1": 46, "speed_km_per_s": 3.6, "lifetime_ps": 12, "percent_of_heat": 2.6}, {"branch": 3, "at": "q = (2/15, 1/15, 1/15)", "equivalent_wavevectors": 24, "frequency_cm-1": 52, "speed_km_per_s": 3.6, "lifetime_ps": 6.8, "percent_of_heat": 1.5}, {"branch": 3, "at": "q = (2/15, 0, 0)", "equivalent_wavevectors": 6, "frequency_cm-1": 38, "speed_km_per_s": 3.4, "lifetime_ps": 28, "percent_of_heat": 1.4}, {"branch": 3, "at": "q = (1/15, 1/15, 1/15)", "equivalent_wavevectors": 8, "frequency_cm-1": 38, "speed_km_per_s": 3.9, "lifetime_ps": 14, "percent_of_heat": 1.3}, {"branch": 3, "at": "q = (1/5, 2/15, 1/15)", "equivalent_wavevectors": 48, "frequency_cm-1": 75, "speed_km_per_s": 3.0, "lifetime_ps": 4.6, "percent_of_heat": 1.2}, {"branch": 1, "at": "q = (2/15, 1/15, 0)", "equivalent_wavevectors": 24, "frequency_cm-1": 19, "speed_km_per_s": 2.2, "lifetime_ps": 15, "percent_of_heat": 1.2}], "heat_capacity_weighted_anharmonic_linewidth_percent_of_frequency": 2.7, "cubic_forces_at_classical_thermal_displacements_percent_of_harmonic": 21, "four_phonon_percent_of_heat_carrying_phonons_scattering": 12, "tunnelling_percent_of_conductivity": 5}, "ground_state": {"method": "r²SCAN", "program": "dft", "energy_above_hull_meV_per_atom": 27, "magnetic_order": "none"}, "notes_on_the_results": {"notes": ["The conductivity would be 16% higher without four-phonon scattering, and 3% lower in the relaxation-time approximation.", "Our own correction for the longest sound waves, which phono3py's mesh samples poorly, gives 6% of the conductivity.", "A separate calculation of its harmonic spectrum, by frozen waves, found no imaginary mode at its own wavevectors.", "The remaining notes are on the crystal's structure and ground state.", "Learned potentials relaxed some other structures of this formula and put them higher, and DFT didn't calculate them, so one may still be lower."]}, "run_times": {"this_property": ["Drawing of randomly displaced supercells: 1 s on 4 vCPUs (Intel Xeon).", "r²SCAN single point, 74 runs: from 9 s (16 atoms, 75 k-points) to 1.8 min (32 atoms, 80 k-points) on 16 vCPUs, summing to 34 min.", "r²SCAN single point, 2 runs (16 atoms, 4×4×4 k-mesh): 33 to 34 s each on 4 vCPUs (AMD EPYC).", "phono3py and FourPhonon, phonon Boltzmann transport with three-phonon scattering and randomly sampled four-phonon processes, after a fit of force constants to given forces (4 atoms, 3,375 three-phonon q-points): 1.9 min on 16 vCPUs (AMD EPYC).", "Together these used 9.7 vCPU-hours."]}}